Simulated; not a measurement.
{"formula": "C7H4Ag3O5P", "space_group": "P2_1/c", "property": "electric field gradients and quadrupole couplings", "method": {"name": "r²SCAN+rVV10", "program": "dft", "known_error": "In our tests on 74 crystals, 83 quadrupole couplings of various elements lay typically 10% from the measured ones, and within 25% four times in five, though small ones can be far off."}, "notes": ["The gradients are for atoms at rest. Vzz is the tensor's principal value of largest size. A coupling is the size of eQVzz/h, for the isotope's tabulated quadrupole moment Q (Stone, IAEA, INDC(NDS)-0833, 2021). A site's number counts its element's sites in the structure's order.", "Our tests had no ²H. Where water or a CH₃, NH₃ or NH₄ group turns, a measured coupling is an average, and can be far smaller.", "The remaining notes are on the crystal's structure and ground state.", "r²SCAN+rVV10 puts Cu's and Ag's filled d levels too high, so such a compound's gap is typically 0.6 to 1.1 eV too narrow, and can close."], "caution": "Some of these results are doubtful; see the notes after them.", "structure": {"cell": {"a": 7.044, "b": 5.417, "c": 22.928, "beta": 93.61}, "sites": [["Ag", "4e", 0.0529, 0.18, 0.448], ["Ag", "4e", 0.2373, 0.6601, 0.432], ["Ag", "4e", 0.4448, 0.1996, 0.4541], ["H", "4e", 0.1148, 0.6716, 0.7678], ["H", "4e", 0.122, 0.7032, 0.6603], ["H", "4e", 0.3912, 0.5301, 0.264], ["H", "4e", 0.3893, 0.5086, 0.1558], ["C", "4e", 0.1744, -0.0241, 0.2429], ["C", "4e", 0.1769, -0.0392, 0.1826], ["C", "4e", 0.2501, 0.3025, 0.8367], ["C", "4e", 0.2517, 0.1815, 0.2721], ["C", "4e", 0.2534, 0.1523, 0.1507], ["C", "4e", 0.3301, 0.1275, 0.7406], ["C", "4e", 0.3296, 0.1412, 0.6802], ["P", "4e", 0.254, 0.132, 0.0722], ["O", "4e", 0.0705, 0.241, 0.5466], ["O", "4e", 0.1527, 0.0397, 0.3628], ["O", "4e", 0.2523, 0.64, 0.5543], ["O", "4e", 0.3462, 0.1318, 0.8623], ["O", "4e", 0.4325, 0.2303, 0.5543]], "relaxed_in": "r²SCAN+rVV10", "starting_structure": "a measured one from the Crystallography Open Database"}, "values": {"sites": {"Ag1": {"Vzz_1e21_V_per_m2": -7.53, "asymmetry": 0.71}, "Ag2": {"Vzz_1e21_V_per_m2": -8.03, "asymmetry": 0.35}, "Ag3": {"Vzz_1e21_V_per_m2": 6.14, "asymmetry": 0.34}, "H1": {"Vzz_1e21_V_per_m2": 2.85, "asymmetry": 0.04, "isotope": "2H", "quadrupole_coupling_size_MHz": 0.197, "highest_NQR_line_MHz": 0.149}, "H2": {"Vzz_1e21_V_per_m2": 2.82, "asymmetry": 0.05, "isotope": "2H", "quadrupole_coupling_size_MHz": 0.195, "highest_NQR_line_MHz": 0.149}, "H3": {"Vzz_1e21_V_per_m2": 2.84, "asymmetry": 0.04, "isotope": "2H", "quadrupole_coupling_size_MHz": 0.197, "highest_NQR_line_MHz": 0.149}, "H4": {"Vzz_1e21_V_per_m2": 2.84, "asymmetry": 0.06, "isotope": "2H", "quadrupole_coupling_size_MHz": 0.196, "highest_NQR_line_MHz": 0.15}, "C1": {"Vzz_1e21_V_per_m2": 3.43, "asymmetry": 0.07}, "C2": {"Vzz_1e21_V_per_m2": 3.08, "asymmetry": 0.1}, "C3": {"Vzz_1e21_V_per_m2": 3.72, "asymmetry": 0.45}, "C4": {"Vzz_1e21_V_per_m2": 2.26, "asymmetry": 0.73}, "C5": {"Vzz_1e21_V_per_m2": 2.79, "asymmetry": 0.27}, "C6": {"Vzz_1e21_V_per_m2": 3.45, "asymmetry": 0.09}, "C7": {"Vzz_1e21_V_per_m2": 3.0, "asymmetry": 0.09}, "P": {"Vzz_1e21_V_per_m2": -1.45, "asymmetry": 0.61}, "O1": {"Vzz_1e21_V_per_m2": 7.9, "asymmetry": 0.62, "Vzz_axis": "towards a neighbouring P", "isotope": "17O", "quadrupole_coupling_size_MHz": 4.89, "highest_NQR_line_MHz": 1.38}, "O2": {"Vzz_1e21_V_per_m2": -10.9, "asymmetry": 0.82, "Vzz_axis": "at 81° to its shortest bond (to C)", "isotope": "17O", "quadrupole_coupling_size_MHz": 6.73, "highest_NQR_line_MHz": 1.83}, "O3": {"Vzz_1e21_V_per_m2": 6.97, "asymmetry": 0.51, "Vzz_axis": "towards a neighbouring P", "isotope": "17O", "quadrupole_coupling_size_MHz": 4.31, "highest_NQR_line_MHz": 1.24}, "O4": {"Vzz_1e21_V_per_m2": -11.5, "asymmetry": 0.72, "Vzz_axis": "at 81° to its shortest bond (to C)", "isotope": "17O", "quadrupole_coupling_size_MHz": 7.1, "highest_NQR_line_MHz": 1.96}, "O5": {"Vzz_1e21_V_per_m2": 8.5, "asymmetry": 0.34, "Vzz_axis": "towards a neighbouring P", "isotope": "17O", "quadrupole_coupling_size_MHz": 5.26, "highest_NQR_line_MHz": 1.54}}}, "ground_state": {"method": "r²SCAN+rVV10", "program": "dft", "energy_above_hull_meV_per_atom": 256, "magnetic_order": "none"}, "notes_on_the_results": {"notes": ["By Löwdin's projections, O2's p orbital along the axis of Vzz holds 1.79 electrons, and the two across it 1.53 each on average; O4's p orbital along the axis of Vzz holds 1.80 electrons, and the two across it 1.53 each on average; O5's p orbital along the axis of Vzz holds 1.57 electrons, and the two across it 1.78 each on average. These counts move charge from anions to cations, so they compare only between sites with like neighbours, and to about 0.03 electron. In our tests such counts followed large changes of a gradient, but not always those of about 10%.", "Where the asymmetry is near 1, Vzz's sign and axis say little.", "The remaining notes are on the crystal's structure and ground state.", "Its cell's b ends 6% shorter than in the measured structure from which it began, which is beyond the usual error."]}, "run_times": {"this_property": ["r²SCAN+rVV10 single point with electric field gradients (80 atoms, 48 k-points): 50 s on 16 vCPUs (Intel Xeon).", "r²SCAN+rVV10 single point (80 atoms, 48 k-points): 1.9 min on 16 vCPUs (Intel Xeon).", "Together these used 43 vCPU-minutes."]}}